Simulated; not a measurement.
{"formula": "WSiO5", "space_group": "C2/c", "property": "quasiparticle band gap", "method": {"name": "G₀W₀ from r²SCAN, without phonons or spin–orbit coupling, but for the values that name the coupling", "program": "dft", "known_error": "In our tests on 47 oxides of early transition metals, G₀W₀ from r²SCAN was nearly always too wide: by 0.3 eV on average against ten band gaps, and by 1.2 against 37 edges of absorption. With Ti, V or Cr that is probably partly because our basis is incomplete."}, "notes": ["Those differ slightly, which adds to the error of any difference between the runs, and can by itself fail a check.", "For the gap with spin–orbit coupling, each band edge is moved as the coupling moves it in r²SCAN.", "Excitons absorb light below this gap: by some tens of meV in a covalent semiconductor, by up to several tenths of an eV in an oxide, and by 1 to 4 eV where molecular ions or separate groups, such as NO₂⁻ or VO₄³⁻, hold them.", "The DFT code gives the quasiparticle levels, and our own scripts extrapolate them in plane waves and k-points and interpolate them onto a denser mesh of k-points.", "Coordinates of k are in the reciprocal axes of the conventional cell."], "structure": {"cell": {"a": 7.431, "b": 7.417, "c": 7.341, "beta": 119.5}, "sites": [["W", "4a", 0, 0, 0], ["Si", "4e", 0, 0.3775, 0.25], ["O", "4e", 0, 0.9345, 0.25], ["O", "8f", -0.001, 0.2457, 0.072], ["O", "8f", 0.2054, 0.5005, 0.3517]], "relaxed_in": "r²SCAN", "starting_structure": "a calculated one from the Alexandria database"}, "values": {"band_gap_eV": 4.28, "gap_type": "direct, or nearly so", "valence_top_at": "zone-boundary point k = (0.5, 0.5, 0)", "conduction_bottom_at": "zone-boundary point k = (0.5, 0.5, 0)", "least_direct_gap_eV": 4.28, "numerical_error_eV": 0.07, "quasiparticle_weight_at_valence_top": 0.73, "quasiparticle_weight_at_conduction_bottom": 0.78, "gap_between_the_same_states_in_r²SCAN_eV": 2.89, "gap_between_the_same_states_with_bare_exchange_eV": 12.5, "band_gap_with_spin_orbit_eV": 4.22, "least_direct_gap_with_spin_orbit_eV": 4.22}, "ground_state": {"method": "r²SCAN", "program": "dft", "energy_above_hull_meV_per_atom": 62, "band_gap_eV": 2.89, "band_gap_with_spin_orbit_eV": 2.83, "magnetic_order": "none"}, "notes_on_the_results": {"notes": ["Other k-points, in another valley or along a flat band, lie so near an edge in energy that whether the gap is direct is too close to tell. Taken at face value, the valence band is 0.02 eV lower at a point near k = (0.44, 0.17, 0.07) than at the zone-boundary point k = (0.5, 0.5, 0), and the conduction band is 0.05 eV higher at a point near k = (0.5, 0.17, 0) than at the zone-boundary point k = (0.5, 0.5, 0).", "On 45 k-points, with the screening and the empty bands cut off at 100 eV, G₀W₀'s gap is an unconverged 4.11 eV. Extrapolating the mesh, from 16 and 45 points, changes that by +0.01 eV. Extrapolating the basis, by runs with harder PAW files and cutoffs of up to 260 eV on a coarser mesh, and by a remainder that is fitted to higher cutoffs in small cells, changes it by +0.16 eV. An edge lies between the mesh's points, where the correction is interpolated. The numerical error is about ±0.07 eV, mostly from the basis."]}, "run_times": {"this_property": ["G₀W₀@r²SCAN quasiparticle energies with their ground state, 2 runs (14 atoms, 448 bands, 100 eV screening cutoff): 12 s (2×2×2 k-mesh) and 20 s (16 k-points) on 4 vCPUs (AMD EPYC).", "G₀W₀@r²SCAN quasiparticle energies with their ground state (14 atoms, 45 k-points, 448 bands, 100 eV screening cutoff): 20 s on 16 vCPUs (AMD EPYC).", "G₀W₀@r²SCAN quasiparticle energies with their ground state, 2 runs (14 atoms, 2×2×2 k-mesh): 2.3 min (492 bands, 105 eV screening cutoff) and 25 min (909 bands, 165 eV screening cutoff) on 4 vCPUs.", "G₀W₀@r²SCAN quasiparticle energies with their ground state (14 atoms, 2×2×2 k-mesh, 1,738 bands, 260 eV screening cutoff): 12 min on 16 vCPUs (AMD EPYC).", "r²SCAN single point with band energies (14 atoms, 54 k-points, bands at 17 k-points): 7 s on 4 vCPUs (Intel Xeon 6975P-C).", "r²SCAN+SOC single point with band energies (14 atoms, 54 k-points, with a search for the band edges over many further k-points): 18 s on 16 vCPUs (AMD EPYC).", "Together these used 5.3 vCPU-hours."]}}